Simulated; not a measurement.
{"formula": "C8H10K2N2Zn", "space_group": "C2/c", "property": "Seebeck coefficient against doping and temperature", "of": {"carriers": "holes"}, "method": {"name": "Boltzmann equation at a constant relaxation time, on HSE06's bands with spin–orbit coupling, as our own script fitted them to its levels and r²SCAN's", "program": "The DFT code and BoltzTraP2 26.3.1", "known_error": "In our only tests with gaps over 1 eV in r²SCAN, on three oxides and TiCoSb, whose gaps reach 2.2 eV, it fell short of all 14 measured coefficients, typically by a third."}, "notes": ["BoltzTraP2 interpolated the bands from 87 k-points that symmetry leaves distinct, and misses further points near the edges by about 3 meV.", "Each mass is that of one parabolic band with as many holes and the same conductivity or Seebeck coefficient.", "While one sign of carrier conducts, the coefficient depends on how the relaxation time changes with energy, and not on its length. The second set of values has scattering in proportion to the density of states, which in doped crystals missed measurements by more, nearly always falling short, and sometimes had the wrong sign.", "The highest power factor is sought among the dopings of 10¹⁷ to 10²¹ per cm³ that give the coefficient the carriers' own sign, and leave the Fermi level within 0.5 eV of the gap.", "Doping only moves the Fermi level in the static crystal's bands, which is crude at 10²¹ per cm³. Phonon drag and polarons are left out, and whether the crystal can be so doped or so heated isn't calculated.", "The remaining notes are on the crystal's structure and ground state.", "The gap in r²SCAN+rVV10 is typically 20 to 30% too narrow, by our tests."], "caution": "Some of these results are doubtful; see the notes after them.", "structure": {"cell": {"a": 14.693, "b": 12.473, "c": 7.048, "beta": 111.52}, "sites": [["K", "4c", 0.25, 0.25, 0], ["K", "4e", 0, 0.1121, 0.25], ["Zn", "4e", 0, 0.8196, 0.25], ["C", "8f", 0.0752, 0.2656, 0.6118], ["C", "8f", 0.0994, 0.0889, 0.96], ["C", "8f", 0.1259, 0.3039, 0.5241], ["C", "8f", 0.1607, 0.0329, 0.0853], ["N", "8f", 0.119, 0.4199, 0.0441], ["H", "8f", 0.059, 0.3873, 0.0616], ["H", "8f", 0.1028, 0.4174, 0.8907], ["H", "8f", 0.1189, 0.499, 0.0789], ["H", "8f", 0.1692, 0.3364, 0.4446], ["H", "8f", 0.2126, 0.0172, 0.6964]], "relaxed_in": "r²SCAN+rVV10", "starting_structure": "a measured one from the Crystallography Open Database"}, "values": {"net_doping_per_cm3": [1e+18, 1e+19, 1e+20, 1e+21], "seebeck_coefficient_microvolt_per_K": {"300 K": [672, 474, 275, 65], "600 K": [707, 509, 309, 99], "900 K": [730, 532, 333, 129]}, "seebeck_coefficient_with_scattering_by_density_of_states_microvolt_per_K": {"300 K": [696, 498, 303, 95], "600 K": [731, 532, 332, 111], "900 K": [737, 539, 339, 123]}, "seebeck_coefficient_by_axis_microvolt_per_K": {"best conducting": {"300 K": [677, 479, 279, 67], "600 K": [709, 510, 310, 98], "900 K": [728, 529, 330, 123]}, "second": {"300 K": [605, 406, 205, -27], "600 K": [675, 477, 281, 175], "900 K": [819, 621, 429, 295]}, "third": {"300 K": [599, 400, 198, -36], "600 K": [653, 454, 256, 117], "900 K": [766, 569, 376, 250]}}, "conductivity_over_relaxation_time_1e18_per_ohm_m_s": {"300 K": [0.0071, 0.071, 0.7, 6.5], "600 K": [0.0065, 0.065, 0.64, 5.8], "900 K": [0.0055, 0.055, 0.54, 4.7]}, "conductivity_over_relaxation_time_by_axis_1e18_per_ohm_m_s": {"best conducting": {"300 K": [0.02, 0.2, 2.0, 19], "600 K": [0.019, 0.19, 1.9, 17], "900 K": [0.016, 0.16, 1.6, 14]}, "second": {"300 K": [0.00073, 0.0073, 0.066, 0.21], "600 K": [0.00041, 0.004, 0.038, 0.24], "900 K": [0.00039, 0.0039, 0.038, 0.39]}, "third": {"300 K": [0.00061, 0.006, 0.055, 0.16], "600 K": [0.00031, 0.0031, 0.029, 0.15], "900 K": [0.00025, 0.0025, 0.024, 0.21]}}, "fermi_level_below_the_valence_band_top_eV": {"300 K": [-0.15, -0.09, -0.03, 0.08], "600 K": [-0.33, -0.22, -0.09, 0.07], "900 K": [-0.54, -0.36, -0.17, 0.04]}, "conductivity_mass_in_electron_masses": {"300 K": [4.0, 4.0, 4.0, 4.3], "600 K": [4.4, 4.4, 4.4, 4.8], "900 K": [5.1, 5.1, 5.2, 5.9]}, "seebeck_mass_in_electron_masses": {"300 K": [4.0, 4.0, 3.9, 2.2], "600 K": [2.6, 2.6, 2.5, 1.8], "900 K": [2.1, 2.1, 2.0, 1.7]}, "highest_power_factor_over_relaxation_time_1e10_W_per_m_K2_s": {"300 K": 6.6, "600 K": 8.6, "900 K": 9.4}, "doping_at_that_power_factor_per_cm3": {"300 K": 3e+20, "600 K": 4e+20, "900 K": 5e+20}, "seebeck_coefficient_at_that_power_factor_microvolt_per_K": {"300 K": 183, "600 K": 189, "900 K": 191}, "gap_of_these_bands_eV": 6.09}, "ground_state": {"method": "r²SCAN+rVV10", "program": "dft", "energy_above_hull_meV_per_atom": 384, "magnetic_order": "none"}, "notes_on_the_results": {"notes": ["The bands are r²SCAN's, corrected by a fit to HSE06's own levels at 46 k-points. Near the edges the fit misses a point that is left out of it by about 11 meV, on average.", "The bands have a gap of 6.09 eV, against a gap of 5.15 eV in r²SCAN with spin–orbit coupling.", "Within 0.3 eV of their top, the valence bands have maxima at Γ (one valley) and at Γ (one valley, 0.28 eV lower). Near the valence band's top the fit misses one of HSE06's own levels by 26 meV, so a valley there may be only the fit's, and the holes' masses and coefficients may be well off. Near the conduction band's bottom the fit misses one of HSE06's own levels by 62 meV.", "The values without an axis are for grains of all orientations side by side. In so low a symmetry the axes are the conductivity's principal ones, which are found anew at each doping and temperature. It can conduct under 5% as well along the second and along the third as it does at best, so the coefficient there is of little use.", "The remaining notes are on the crystal's structure and ground state.", "Its volume ends 7% smaller than in the measured structure from which it began."]}, "run_times": {"this_property": ["r²SCAN single point, 2 runs (46 atoms): 8 s (18 k-points) and 14 s (75 k-points) on 16 vCPUs (AMD EPYC).", "r²SCAN single point with band energies, 2 runs (46 atoms, 18 k-points): 10 s (bands at 16 k-points) and 17 s (bands at 50 k-points) on 16 vCPUs (AMD EPYC).", "r²SCAN+SOC single point with band energies, 4 runs (46 atoms, 18 k-points): from 9 s (bands at 4 k-points) to 76 s (bands at 83 k-points) on 16 vCPUs, summing to 2.3 min.", "Gaussian-process model of a hybrid's correction to the bands, 4 runs: 1 to 2 s each on 4 vCPUs (AMD EPYC), summing to 5 s.", "HSE06+SOC single point with band energies, 4 runs (46 atoms, 9 k-points, light settings): from 1.8 min (bands at 9 k-points) to 2.1 min (bands at 12 k-points) on 32 vCPUs (Intel Xeon), summing to 8.0 min.", "BoltzTraP2, band interpolation and Boltzmann transport (46 atoms, 29 bands, 87 irreducible k-points): 3 s on 4 vCPUs (AMD EPYC).", "BoltzTraP2, band interpolation and search for valleys (46 atoms, 29 bands, 87 irreducible k-points): 1 s on 4 vCPUs (AMD EPYC).", "Together these used 5.1 vCPU-hours."]}}